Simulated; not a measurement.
{"subject": "AlN with Y on 2.78% of the Al sites (1.3×10²¹ cm⁻³)", "series": ["Dopants on 2.78% of the Al sites of AlN (1.3×10²¹ cm⁻³)", "Y on Al in AlN"], "host": {"name": "AlN", "space_group": "P6_3mc", "conventional_vectors_ang": {"a": [3.107, 0.0, 0.0], "b": [-1.554, 2.691, 0.0], "c": [0.0, 0.0, 4.979]}, "about": "Its lattice was relaxed beforehand in our DFT code, with r²SCAN.", "conduction_edge_at": "Γ", "valence_edge_at": "Γ"}, "cell": {"about": "One neutral dopant in a periodic cell with the undoped lattice, so the dopants form an ordered array, all of them substitutional, with no pairs, clusters or compensating defects. It doesn't show whether so much can be dissolved, or how much of it would be active in a real sample. In particular, one neutral dopant can't form a negative DX centre by taking another's electron.", "formula": "Al35N36Y", "nearest_dopants_apart_ang": 9.3, "vectors_ang": [[4.661, -8.072, 0.0], [-9.321, 0.0, 0.0], [0.0, 0.0, -9.958]]}, "structure": {"method": "r²SCAN in VASP 6.6.1 (our patched build), on a k-mesh of 3×3×3, through Γ, with our own optimiser. PBEsol first relaxed 6 starts with no symmetry in a cell of 72 atoms: the dopant on its site, with its neighbours moved out or in, with a bond broken in either of two ways, and shaken. r²SCAN then relaxed the lowest few there, each with the symmetry that it nearly had, and the best once more with no symmetry and a bond stretched. A form with less symmetry is taken only if it's lower by about 0.03 eV. In r²SCAN, a dopant whose valence differs from the replaced atom's began with a moment, and unless one is given lost it, or was lower without it. A hybrid's own relaxation, which wasn't run, might trap a carrier that this leaves free.", "site": "Al site, beside 4 N", "point_group": "3m", "keeps_the_site's_symmetry": true, "dopant's_move_ang": 0.04, "bonds_ang": ["N 2.141", "N 2.141", "N 2.141", "N 2.199"], "the_replaced_atom's_bonds_ang": ["N 1.888", "N 1.888", "N 1.888", "N 1.900"], "atoms_near_the_dopant_ang": ["Y 0.000 0.000 0.000", "N 1.765 -1.019 -0.654", "N -1.765 -1.019 -0.654", "N 0.000 2.039 -0.654", "N 0.000 0.000 2.199", "N 0.000 0.000 -2.978", "Al 1.605 -0.926 -2.507", "Al -1.605 -0.926 -2.507", "Al 0.000 1.853 -2.507", "Al -3.150 -0.016 0.031", "Al 3.150 -0.016 0.031", "Al 1.589 -2.720 0.031", "Al -1.589 -2.720 0.031", "Al -1.561 2.736 0.031", "Al 1.561 2.736 0.031", "Al 1.572 -0.908 2.607", "Al -1.572 -0.908 2.607", "Al 0.000 1.816 2.607", "N 0.000 -3.580 -0.548", "N -3.100 1.790 -0.548", "N 3.100 1.790 -0.548", "N -3.099 -0.004 1.939", "N 3.099 -0.004 1.939", "N 1.553 -2.682 1.939", "N -1.553 -2.682 1.939", "N -1.546 2.686 1.939", "N 1.546 2.686 1.939"]}, "lattice_strain": {"method": "r²SCAN in VASP 6.6.1 (our patched build): the doped cell's stress, less the undoped cell's and corrected for the plane waves' cutoff and the forces left on its atoms, over the host's stiffness. This is the strain that would free the cell, to first order, averaged over the dopant's orientations. It includes the free carriers' own effect. The bands below are at the undoped lattice, and the gap's further change is the undoped host's under this strain, in r²SCAN.", "known_error": "Against measured lattices, for 17 dopants in Si, Ge, diamond, GaAs, GaSb and two oxides, the median error in the strain over the dopants' density was 0.25 Å³, or 9%, with every sign right, which passed our check. In those oxides, Nb's in SrTiO₃ was 1% too large, and Sn's in In₂O₃ 37% too small. It has no layered host.", "mean_linear_strain_percent": 0.584, "by_axis_percent": {"across c": 0.649, "along c": 0.452}, "linear_strain_over_the_dopants'_density_ang3": 4.37, "gap's_further_change_eV": -0.171}, "bands": {"method": "Each method is a self-consistent run in VASP 6.6.1 (our patched build) on the structure above, with a Gaussian smearing of 0.08 eV and no spin–orbit coupling. Our own script unfolds its orbitals by projecting them on the host's Bloch states. A doped cell's band edge is where most of the weight of the host's edge state has gone, so the dopant's own states may lie in the gap beyond it. Where the dopant splits degenerate states, an edge or valley is the mean of those that fold onto one k-point of the cell. Changes are from the same cell with no dopant, and an edge's own shift is against the mean potential at the cores of the host's atoms beyond the dopant's neighbours. A share on an atom is that of the weight within all the atoms' spheres. Carriers count as free where over half of their orbital (or 35%, if that gives a whole number of them) lies on the host's few states nearest the edge, or nearly all on its nearest dozen, and the edge itself holds some. Two filled orbitals that share one such state evenly count as one. The plane waves reach 430 eV, with the PAW files Al_GW, N_GW and Y_sv. The array folds host states near the conduction edge onto each other, and the dopant's self-consistent potential mixes them. The scattering potential is the root-mean-square matrix element between those that first become nearly level, about 0.80 eV from the edge and 0.63 Å⁻¹ apart, times the cell's volume. Where a second band is nearly level at the same wavevector, the mean includes the element with it too, which may be zero by symmetry. In the Born approximation the rate of scattering between them goes as its square. It isn't a mobility, and says nothing of scattering between other states. It's left out where the dopant mixes them strongly with further levels. Levels are from the doped cell's valence edge, and their ranges are over the k-points that were run. The dopant's own are the states with over a quarter of their weight on it, within the energies that were looked at.", "known_error": "For 11 isovalent dopants in tetrahedral hosts and In₂O₃, HSE06's change of gap, with the lattice free, always had the measured sign, and a median error of 0.02 eV, or 18% (15 to 34% in the meta-GGAs). It missed our check on the differences between one host's dopants. In our tests on F in ZnO and Al in Si, a cutoff of 620 eV with finer grids moved the meta-GGAs' change of gap, Fermi level and mass by at most 1%. For Al in 54 atoms of Si, a finer k-mesh moved HSE06's by 3%, 1% and under 1%. The array's shape matters. For 147 dopants in two shapes of cell, scaled to one concentration, r²SCAN's change of gap differed by a median of 0.012 eV (28% of it), and for one in ten by over 0.04 eV, or more than its own size.", "HSE06, a screened hybrid": {"k_mesh": "2×2×2, shifted off Γ", "spin": "It was run without spin.", "outcome": "It gives no free carriers.", "undoped_gap_eV": 5.582, "gap_change_eV": 0.006, "conduction_edge": {"shift_eV": -0.044, "weight_kept_percent": 96, "on_the_dopant_percent": 2.9}, "valence_edge": {"shift_eV": -0.05, "weight_kept_percent": 97, "on_the_dopant_percent": 2.2}, "gap_between_the_cell's_filled_and_empty_bands_at_the_k_points_run_eV": 5.501, "scattering_potential_for_electrons_eV_ang3": 130.0, "dopant's_own_levels": [{"shell": "d", "lies": "in the conduction band", "mean_eV": 6.47, "range_eV": [6.14, 6.63], "filled_percent": 0, "on_the_dopant_percent": 43}, {"shell": "d", "lies": "in the conduction band", "filled_percent": 0, "on_the_dopant_percent": 48}], "energies_looked_at_eV": [-1.2, 9.1], "notes": ["The cell's own gap is narrower than that between these edges, since other states lie between them."]}, "r²SCAN, a meta-GGA": {"k_mesh": "6×6×6, shifted off Γ", "spin": "It was run without spin.", "outcome": "It gives no free carriers.", "undoped_gap_eV": 4.882, "gap_change_eV": 0.005, "conduction_edge": {"shift_eV": -0.038, "weight_kept_percent": 96, "on_the_dopant_percent": 2.9}, "valence_edge": {"shift_eV": -0.043, "weight_kept_percent": 95, "on_the_dopant_percent": 2.9}, "gap_between_the_cell's_filled_and_empty_bands_at_the_k_points_run_eV": 4.745, "scattering_potential_for_electrons_eV_ang3": 150.0, "impurity_bands_in_the_gap": [{"mean_eV": 0.1, "range_eV": [-0.01, 0.14], "filled_percent": 100, "on_the_dopant_percent": 21, "on_its_neighbours_percent": 44, "can_hold_electrons": 2}], "dopant's_own_levels": [{"shell": "d", "lies": "in the conduction band", "mean_eV": 5.82, "range_eV": [5.39, 6.4], "filled_percent": 0, "on_the_dopant_percent": 45}], "energies_looked_at_eV": [-1.1, 8.4], "notes": ["The cell's own gap is narrower than that between these edges, since other states lie between them."]}, "TASK, a meta-GGA made for band gaps": {"k_mesh": "6×6×6, shifted off Γ", "spin": "It was run without spin.", "outcome": "It gives no free carriers.", "undoped_gap_eV": 5.876, "gap_change_eV": 0.005, "conduction_edge": {"shift_eV": -0.042, "weight_kept_percent": 96, "on_the_dopant_percent": 2.9}, "valence_edge": {"shift_eV": -0.047, "weight_kept_percent": 95, "on_the_dopant_percent": 2.8}, "gap_between_the_cell's_filled_and_empty_bands_at_the_k_points_run_eV": 5.726, "impurity_bands_in_the_gap": [{"mean_eV": 0.11, "range_eV": [0.0, 0.16], "filled_percent": 100, "on_the_dopant_percent": 21, "on_its_neighbours_percent": 44, "can_hold_electrons": 2}], "dopant's_own_levels": [{"shell": "d", "lies": "in the conduction band", "mean_eV": 6.72, "range_eV": [6.3, 7.37], "filled_percent": 0, "on_the_dopant_percent": 49}], "energies_looked_at_eV": [-1.2, 9.4], "notes": ["The cell's own gap is narrower than that between these edges, since other states lie between them."]}, "LAK, a meta-GGA made for gaps and bonding": {"k_mesh": "6×6×6, shifted off Γ", "spin": "It was run without spin.", "outcome": "It gives no free carriers.", "undoped_gap_eV": 5.365, "gap_change_eV": -0.005, "conduction_edge": {"shift_eV": -0.046, "weight_kept_percent": 96, "on_the_dopant_percent": 3.2}, "valence_edge": {"shift_eV": -0.041, "weight_kept_percent": 93, "on_the_dopant_percent": 3.4}, "gap_between_the_cell's_filled_and_empty_bands_at_the_k_points_run_eV": 5.194, "impurity_bands_in_the_gap": [{"mean_eV": 0.12, "range_eV": [0.02, 0.17], "filled_percent": 100, "on_the_dopant_percent": 22, "on_its_neighbours_percent": 45, "can_hold_electrons": 2}], "dopant's_own_levels": [{"shell": "d", "lies": "in the conduction band", "mean_eV": 6.21, "range_eV": [5.79, 6.83], "filled_percent": 0, "on_the_dopant_percent": 49}], "energies_looked_at_eV": [-1.1, 8.9], "notes": ["The cell's own gap is narrower than that between these edges, since other states lie between them."]}}, "run_times": ["PBEsol relaxation of a doped cell in VASP, 6 runs (72 atoms): 152 to 305 s each on 8 vCPUs (AMD EPYC, Intel Xeon).", "r²SCAN relaxation of a doped cell in VASP (72 atoms): 845 s on 16 vCPUs (AMD EPYC).", "r²SCAN relaxation of a doped cell in VASP (72 atoms): 1,188 s on 32 vCPUs (Intel Xeon).", "r²SCAN stress of the doped cell in VASP (72 atoms): 680 s on 32 vCPUs (Intel Xeon).", "r²SCAN stress of the undoped cell in VASP (72 atoms): 501 s on 32 vCPUs (AMD EPYC).", "r²SCAN bands of the doped cell in VASP (72 atoms): 472 s on 32 vCPUs (Intel Xeon).", "r²SCAN bands of the undoped cell in VASP (72 atoms): 429 s on 32 vCPUs (AMD EPYC).", "TASK bands of the doped cell in VASP (72 atoms): 822 s on 32 vCPUs (Intel Xeon).", "TASK bands of the undoped cell in VASP (72 atoms): 455 s on 32 vCPUs (Intel Xeon).", "LAK bands of the doped cell in VASP (72 atoms): 755 s on 32 vCPUs (AMD EPYC).", "LAK bands of the undoped cell in VASP (72 atoms): 453 s on 32 vCPUs (Intel Xeon).", "HSE06 bands of the doped cell in VASP (72 atoms): 1,486 s on 32 vCPUs (AMD EPYC).", "HSE06 bands of the undoped cell in VASP (72 atoms): 1,860 s on 32 vCPUs (AMD EPYC)."]}